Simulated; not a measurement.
{"formula": "SrFe12O19", "space_group": "P6_3/mmc", "property": "the optical frequencies, with the atoms that move in each", "method": {"name": "lattice dynamics at Γ, starting from the crystal as relaxed in r²SCAN", "program": "our DFT code", "run_in": "r²SCAN", "as_run": ["Our DFT code calculated the vibrations at Γ from displacements in r²SCAN, for the relaxed crystal, in its magnetic order."], "in_general": "The harmonic frequencies at the zone centre of the primitive cell are calculated in the ground state's own method and magnetic order, for a metal or an insulator. They leave out the longitudinal shift, anharmonicity and the rest of the zone, so they can't show that a crystal is stable. Against 15 or more crystals' measurements, r²SCAN's and HSE06's highest frequency was typically 2 or 3% off, more if soft. Our DFT code gives the force constants, or VASP the forces on displaced atoms, from which our own scripts take them. The scripts impose the crystal's symmetry and the acoustic sum rule, and find the modes."}, "notes": ["Our DFT code calculated the vibrations at Γ from displacements in r²SCAN, for the relaxed crystal, in its magnetic order."], "values": {"lowest_optical_vibration_at_Γ_in_cm⁻¹": 47, "highest_vibration_at_Γ_without_the_longitudinal_shift_in_cm⁻¹": 700}, "structure": {"cell": {"a": 5.86, "c": 22.975}, "sites": [["Sr", "2c", "1/3", "2/3", 0.25], ["Fe", "2a", 0, 0, 0], ["Fe", "2b", 0, 0, 0.25], ["Fe", "4f", "1/3", "2/3", 0.5267], ["Fe", "4f", "1/3", "2/3", 0.6909], ["Fe", "12k", 0.169, 0.338, 0.1092], ["O", "4e", 0, 0, 0.1523], ["O", "4f", "1/3", "2/3", 0.0554], ["O", "6h", 0.8182, 0.6364, 0.25], ["O", "12k", 0.1576, 0.3152, 0.5524], ["O", "12k", 0.4968, 0.9936, 0.1516]], "relaxed_in": "r²SCAN", "starting_structure": "a measured one from the Crystallography Open Database"}, "notes_on_the_results": {"notes": ["Optical vibrations at Γ in cm⁻¹, each with the element that has the largest share of its kinetic energy: 47 (×2, 70% Fe), 51 (×2, 43% Fe), 57 (81% Fe), 64 (74% Fe), 69 (×2, 86% Sr), 77 (×2, 54% Sr), 84 (×2, 74% Fe), 87 (64% O), 87 (64% O), 96 (70% Fe), 101 (58% Sr), 110 (72% Sr), 115 (×2, 76% Fe), 118 (92% Fe), 118 (92% Fe), 127 (×2, 87% Fe), 136 (56% Fe), 136 (57% Fe), 137 (72% Fe), 149 (×2, 61% Fe), 157 (×2, 81% Fe), 159 (×2, 70% Fe), 163 (×2, 81% Fe), 164 (×2, 87% Fe), 168 (×2, 89% Fe), 177 (×2, 92% Fe), 178 (×2, 94% Fe), 187 (76% Fe), 193 (84% Fe), 203 (×2, 69% Fe), 207 (86% Fe), 208 (89% Fe), 208 (×2, 76% Fe), 208 (×2, 59% O), 209 (×2, 59% O), 210 (85% Fe), 218 (80% Fe), 227 (×2, 76% Fe), 229 (×2, 58% O), 230 (×2, 76% O), 255 (×2, 71% Fe), 256 (76% Fe), 259 (×2, 59% Fe), 266 (100% O), 266 (100% O), 268 (×2, 84% O), 272 (×2, 70% O), 273 (×2, 90% O), 274 (×2, 90% O), 285 (53% O), 291 (×2, 78% Fe), 296 (80% Fe), 305 (100% O), 305 (100% O), 312 (74% Fe), 312 (×2, 61% O), 316 (×2, 73% Fe), 318 (×2, 69% O), 321 (60% O), 327 (87% Fe), 330 (63% Fe), 337 (69% Fe), 339 (×2, 69% Fe), 345 (×2, 83% Fe), 348 (52% O), 348 (53% O), 353 (×2, 95% O), 354 (×2, 94% O), 354 (×2, 86% Fe), 369 (×2, 89% O), 375 (×2, 92% O), 379 (×2, 91% O), 387 (×2, 92% O), 394 (54% O), 398 (56% O), 402 (62% O), 407 (×2, 89% O), 407 (×2, 89% O), 407 (×2, 88% O), 408 (×2, 88% O), 419 (50% O), 426 (92% O), 426 (92% O), 428 (93% O), 428 (93% O), 440 (×2, 86% O), 441 (×2, 87% O), 442 (65% O), 443 (×2, 93% O), 443 (×2, 93% O), 453 (80% O), 461 (66% O), 467 (69% O), 481 (82% O), 490 (81% O), 495 (82% O), 496 (93% O), 502 (91% O), 525 (×2, 92% O), 526 (×2, 91% O), 527 (×2, 93% O), 528 (×2, 91% O), 545 (×2, 85% O), 547 (×2, 86% O), 547 (×2, 87% O), 550 (×2, 87% O), 582 (×2, 87% O), 584 (×2, 86% O), 585 (87% O), 597 (×2, 95% O), 599 (×2, 89% O), 600 (×2, 96% O), 600 (×2, 90% O), 601 (87% O), 601 (87% O), 627 (83% O), 653 (98% O), 655 (96% O), 658 (92% O), 658 (93% O), 665 (93% O), 665 (93% O), 666 (99% O), 666 (99% O), 700 (99% O), 700 (99% O). In a polar crystal these are the transverse frequencies.", "Each element's frequency in cm⁻¹, if one of its atoms moved in every primitive cell, all in step, with the other atoms held, as a root mean square over sites and directions: Sr 99, Fe 274 and O 444. The root mean square of all the frequencies at Γ, with the three acoustic ones as zero, is 382 cm⁻¹."]}, "run_times": {"this_calculation": ["Our DFT code, r²SCAN finite-difference Γ-point phonons with their ground state (64 atoms, 54 k-points, spin-polarised): 62 min on 16 vCPUs (AMD EPYC)."]}}